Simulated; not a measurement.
{"formula": "Cu6Zn2Si", "space_group": "C2/m", "property": "optical response and colour of a metal", "method": {"name": "r²SCAN", "program": "dft", "known_error": "In our tests on 21 metals, its reflectance near 633 nm missed the measured one by 4 percentage points in the median, but by 19 to 28 in copper, TiN and AuAl₂, and in an earlier test by 38 in VN."}, "notes": ["The spectrum is that of independent particles, without local fields or spin–orbit coupling. The free electrons' damping isn't calculated, but taken as 0.1 eV. The transitions between bands are smeared by 0.1 eV, and their lifetimes, which would smooth peaks and dips, are left out.", "A reflectance is a flat surface's at normal incidence, and the colour is that of its mirror reflection in daylight. They and ε are means over polarisations. The film is free-standing and has that mean ε, and the sunlight is AM1.5G. The sphere is far smaller than the wavelength, and a value for a range is a mean over photon energy.", "r²SCAN puts the filled d bands of Cu too high, so any transitions from them begin too low, in a true metal by some tenths of an eV.", "The lowest plasmon is taken as the first energy at which ε₁ rises through zero with an ε₂ under 2, or under 5 if that zero is sharp. The strongest peak of energy loss can lie far higher. Over 8 eV ε₁ often grazes zero, so the plasmon can be many eV wide, and another zero could have counted. Its energy hasn't been tested against measurement."], "values": {"unscreened_plasma_energy_of_free_electrons_eV": 7.66, "least_unscreened_plasma_energy_over_polarisations_eV": 6.78, "polarisation_of_plasmon_and_onset": "in the direction in which the crystal conducts best", "lowest_plasmon_eV": 15.74, "interband_onset_eV": null, "reflectance_percent": {"450 nm": 53, "550 nm": 63, "633 nm": 73, "650 nm": 74}, "permittivity_at_633_nm": {"ε1": -13, "ε2": 11}, "interband_ε2": {"0.5 eV": 87, "0.75 eV": 40, "1 eV": 30, "1.25 eV": 17, "1.5 eV": 10, "2 eV": 9.8, "3 eV": 11, "5 eV": 6.9}, "plasmonic_quality_−ε1/ε2_at_633_nm": 1.2, "colour_CIELAB": {"L*": 84, "a*": 5, "b*": 10, "C*": 11}, "sunlight_absorbed_by_an_opaque_piece_percent": 24, "daylight_through_a_10_nm_film_percent": 35, "width_of_hyperbolic_range_eV": 0.0, "absorption_of_a_small_sphere_in_water_um2_per_um3": {"400 to 700 nm": 21, "700 to 1350 nm": 2.3}, "mean_interband_ε2_from_800_to_2500_nm": 31}, "structure": {"cell": {"a": 10.973, "b": 3.58, "c": 5.803, "beta": 108.99}, "sites": [["Cu", "4i", 0.2203, 0, 0.3296], ["Cu", "4i", 0.3394, 0, 0.9985], ["Cu", "4i", 0.4454, 0, 0.6669], ["Zn", "4i", 0.1182, 0, 0.6706], ["Si", "2a", 0, 0, 0]], "relaxed_in": "r²SCAN", "starting_structure": "a calculated one from the Alexandria database"}, "ground_state": {"method": "r²SCAN", "program": "dft", "energy_above_hull_meV_per_atom": 31, "magnetic_order": "none"}, "notes_on_the_results": {"notes": ["The free electrons' plasma energy is 7.66 eV (8.3 along b, 7.9 at 12° from a and 6.8 at 31° from c). The plasmon is given for light polarised in the direction in which the crystal conducts best. With the transitions between bands, the lowest plasmon lies at 15.74 eV, where that polarisation's ε₁ rises through zero and ε₂, with the free electrons' part, is 1.1.", "For light polarised in the direction in which the crystal conducts best, the ε₂ of the transitions between bands is already over 1 at 0.3 eV, the lowest energy that is looked at, so no onset is given. A clear window, in which it stays under 1 just above the plasmon, is looked for only where the plasmon lies under 5 eV.", "At 633 nm, by axis, ε is −14 + 7.9i at 38° from a, −12 + 10i along b and −11 + 14i at 19° from c. Depending on the polarisation, the reflectance runs from 68 to 79%, a contrast of 11 points.", "The absorption of a small sphere of it in water has no strong, clear peak between 0.5 and 5 eV, but rises to 72 μm² per μm³ by 5 eV. The sphere's plasmon needs ε₁ near −3.5 and a small ε₂."]}, "run_times": {"this_property": ["r²SCAN single point with independent-particle optics (9 atoms, 576 k-points, 109 bands, k·p interpolation between the k-points): 2.3 min on 4 vCPUs (AMD EPYC)."]}}